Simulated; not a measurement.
{"property": "binding energies and charge levels of a defect pair", "host": "zinc-blende GaP", "formula": "GaP", "space_group": "F-43m", "defect": "O on a site of P next to an interstitial H", "symbol": "O_P–H_i", "method": "The defects' values and the gaps are calculated by DFT, and not measured. The main ones are the hybrid HSE06's, with r²SCAN's beside them where those were obtained. The program is the DFT code, a plane-wave PAW code, at 420 eV, with one mean-value k-point in each supercell. In every functional the cell is held at r²SCAN's lattice, and the host's sites and the distances between them are r²SCAN's. At each charge r²SCAN relaxed many starts in the small cell (sites, bonds made or broken, spins and random moves), and the best of those in the main cell. HSE06 then relaxed the best few at the charges that might be stable, with further starts where a carrier might settle on one atom. In the main cell the lowest states' energies add r²SCAN's change from that k-point to a 2×2×2 mesh. Charged cells have Kumagai and Oba's correction (Phys. Rev. B 89, 195205), by our own code, with the static permittivity. Band edges are the perfect crystal's in the same functional, a hybrid's from a coarse mesh plus r²SCAN's change to a fine one, and they aren't shifted to the measured gap. As a check of the size, r²SCAN's lowest structures were relaxed again in the large cell. There is no spin–orbit coupling, dispersion term or vibrational energy. Each run's spin is collinear and fixed. Open shells with no net spin were tried only on dangling bonds in a covalent crystal, or where some moments had turned over by themselves. Holes on separate anions were mostly tried only with parallel spins, so their net spin is undecided.", "known_error": "Against 60 measured levels of pairs, most of them in Si and none a deep one in an oxide, this method's HSE06 missed by 0.09 eV on average and by at most 0.42, so close levels or spins may be in the wrong order, and 14 of the 60 came out metastable or at or beyond a band's edge. Against 18 measured binding energies HSE06 missed by 0.21 eV on average and by at most 0.74, nearly always binding too strongly. Other functionals' values weren't checked against measurements. Levels in wide-gap oxides and nitrides are probably less sure, since they move with the share of exact exchange. The large cell moved about 95% of r²SCAN's levels and bindings by 0.09 eV or less, though it tends to move a layered host's further. Searching 61 defects again, with three times the random moves, found a lower state in HSE06 for 5 of them, by 0.2 to 0.5 eV, and at 7 of 183 stable charges.", "definitions": "The two parts are nearest neighbours of their kinds of site, and an interstitial lies beside its partner or on an atom beside it. A binding energy is the separate parts' energy less the pair's, so it's positive where they attract. At a fixed charge the parts share it in the cheapest way that their counted states allow, which may leave a hole (h⁺) or an electron (e⁻) to the crystal. At a given Fermi level each has its own stable charge, and electrons come and go at that level. A neutral defect is the lowest of its neutral state and its charged ones with their carriers given to the crystal, at the band's edge or self-trapped. Each charge has the lowest sites, shape and spin that were found for it, so a level may join states on unlike sites. Levels are thermodynamic. Stable charges, structures and unlabelled values are HSE06's. A level at or just beyond an edge is of a localised state, and may lie inside the real gap, above all where HSE06's is too narrow. Another functional's values are for the same charges, from its own valence band, and may lie outside its own gap. They're left out where no such state was obtained in it, or its lowest isn't counted. A state isn't counted if a carrier has over 30% of its weight spread on the far half of the atoms, so shallow, hydrogen-like levels are missing, and such a donor or acceptor shows as charged across the gap. Nor is one in which the host breaks down at an extreme charge, by joining its anions with more holes than the parts bring or by further atoms leaving their sites, though most that have a milder charge's shape do count, as do most pairs with v_O at +2. Such states weren't searched in full. A state's energy is its cell's less the perfect cell's, with its electrons exchanged at the valence band's top and no reservoir for its atoms. Its nearest atoms are in Å from its middle. An atom's moment is the spin in its share of the cell, which can be a neighbour's dangling bond's. A small v is a vacancy.", "notes_with_values_in_HSE06_unless_they_name_another_method": [], "band_gap_eV": {"HSE06": 2.24, "r2SCAN": 1.84}, "binding_energies": {"at_fixed_charge": [{"reaction": "O_P(+1) + H_i(+1) → O_P–H_i(+2)", "binding_eV": {"HSE06": 0.59, "r2SCAN": 0.49, "r2SCAN_in_the_large_cell": 0.48}}, {"reaction": "O_P(+1) + H_i(-1) → O_P–H_i(0)", "binding_eV": {"HSE06": 1.99, "r2SCAN": 2.03, "r2SCAN_in_the_large_cell": 2.04}}], "by_fermi_level_in_HSE06": [{"fermi_level": "the valence band's top", "reaction": "O_P(+1) + H_i(+1) → O_P–H_i(+2)", "binding_eV": {"HSE06": 0.59}}, {"fermi_level": "mid-gap", "reaction": "O_P(+1) + H_i(+1) + 2 e⁻ → O_P–H_i(0)", "binding_eV": {"HSE06": 1.65}}, {"fermi_level": "the conduction band's bottom", "reaction": "O_P(-1) + H_i(-1) → O_P–H_i(0) + 2 e⁻", "binding_eV": {"HSE06": 0.38}}], "between_neutral_defects_in_HSE06": {"binding_eV": {"HSE06": 2.42}, "with_their_carriers_in_the_crystal": []}}, "stable_charges_in_HSE06": [2, 0], "charge_transition_levels": [{"transition": "(+2/0)", "above_valence_band_eV": {"HSE06": 0.59, "r2SCAN": 0.25, "r2SCAN_in_the_large_cell": 0.24}, "below_conduction_band_in_HSE06_eV": 1.65}], "levels_of_metastable_charges_between": [{"transition": "(+2/+1)", "above_valence_band_eV": {"HSE06": 0.79, "r2SCAN": 0.42}, "below_conduction_band_in_HSE06_eV": 1.45}, {"transition": "(+1/0)", "above_valence_band_eV": {"HSE06": 0.39, "r2SCAN": 0.08}, "below_conduction_band_in_HSE06_eV": 1.84}], "levels_at_or_just_beyond_an_edge_in_HSE06": [{"transition": "(0/-2)", "above_valence_band_eV": {"HSE06": 2.24, "r2SCAN": 1.92, "r2SCAN_in_the_large_cell": 1.92}, "below_conduction_band_in_HSE06_eV": 0.0}], "parts_alone": {"O_P": {"stable_charges_in_HSE06": [1, 0, -1], "charge_transition_levels": [{"transition": "(+1/0)", "above_valence_band_eV": {"HSE06": 1.38, "r2SCAN": 1.05, "r2SCAN_in_the_large_cell": 1.05}, "below_conduction_band_in_HSE06_eV": 0.85}, {"transition": "(0/-1)", "above_valence_band_eV": {"HSE06": 1.48, "r2SCAN": 1.21, "r2SCAN_in_the_large_cell": 1.2}, "below_conduction_band_in_HSE06_eV": 0.76}]}, "H_i": {"stable_charges_in_HSE06": [1, -1], "charge_transition_levels": [{"transition": "(+1/-1)", "above_valence_band_eV": {"HSE06": 1.29, "r2SCAN": 1.02, "r2SCAN_in_the_large_cell": 1.03}, "below_conduction_band_in_HSE06_eV": 0.95}], "levels_of_metastable_charges_between": [{"transition": "(+1/0)", "above_valence_band_eV": {"HSE06": 1.62, "r2SCAN": 1.31, "r2SCAN_in_the_large_cell": 1.31}, "below_conduction_band_in_HSE06_eV": 0.61}, {"transition": "(0/-1)", "above_valence_band_eV": {"HSE06": 0.96, "r2SCAN": 0.74, "r2SCAN_in_the_large_cell": 0.74}, "below_conduction_band_in_HSE06_eV": 1.28}]}}, "states": [{"method": "HSE06, with r²SCAN's change to the finer mesh in its energy", "charge": 2, "stable_for_fermi_levels_eV": [0.0, 0.59], "net_spin_μB": 0, "structure": "One O lies 0.70 Å from a 4-fold site of P, with 1 H at 0.97 Å and 2 Ga at 2.05 Å. One H lies between the sites, with 1 O at 0.97 Å, 3 Ga at 2.39 to 2.58 Å and 1 P at 2.78 Å. Those two atoms are 0.97 Å apart.", "energy_eV": {"HSE06": 174.121}, "of_which_Kumagai_Oba_correction_eV": 0.364, "nearest_atoms": ["O 0.34 0.34 0.07", "H -0.34 -0.34 -0.07", "Ga -0.86 1.79 0.88", "Ga 1.79 -0.86 0.88", "Ga -1.21 -1.21 -2.34", "P -2.27 -2.27 -0.58", "P 0.44 -2.28 2.15", "P -2.28 0.44 2.15"]}, {"method": "HSE06, with r²SCAN's change to the finer mesh in its energy", "charge": 1, "stable_for_fermi_levels_eV": null, "net_spin_μB": 1, "structure": "One O lies 0.69 Å from a 4-fold site of P, with 1 H at 0.99 Å and 2 Ga at 2.03 Å. One H lies between the sites, with 1 O at 0.99 Å and 3 Ga at 2.20 to 2.47 Å. Those two atoms are 0.99 Å apart. Its largest moments, in μB, are 0.28 on Ga and 0.25 on H.", "energy_eV": {"HSE06": 174.911}, "of_which_Kumagai_Oba_correction_eV": 0.08}, {"method": "HSE06, with r²SCAN's change to the finer mesh in its energy", "charge": 0, "stable_for_fermi_levels_eV": [0.59, 2.24], "net_spin_μB": 0, "structure": "One O lies 0.91 Å from a 4-fold site of P, with 1 H at 1.97 Å and 3 Ga at 1.97 to 1.98 Å. One H lies between the sites, with 1 Ga at 1.53 Å. Those two atoms are 1.97 Å apart.", "energy_eV": {"HSE06": 175.305}, "of_which_Kumagai_Oba_correction_eV": 0, "nearest_atoms": ["O -0.58 -0.56 0.56", "H 0.58 0.56 -0.56", "Ga 1.45 1.46 -1.45", "Ga -1.38 -1.36 -1.05", "Ga -1.38 1.06 1.36", "Ga 1.04 -1.36 1.36", "P 2.75 0.02 -2.76", "P 2.75 2.76 -0.02", "P 0.00 2.76 -2.76", "P -2.83 -0.09 2.81", "P -2.83 -2.81 0.09", "P -0.11 -2.81 2.81"], "next_state_found": {"method": "HSE06", "higher_by_eV": {"HSE06": 0.42}, "net_spin_μB": 0, "structure": "One O lies between the sites, with 1 H at 0.99 Å and 2 Ga at 1.96 Å. One H lies on a 4-fold site of P, with 1 O at 0.99 Å and 4 Ga at 2.23 to 2.44 Å. Those two atoms are 0.99 Å apart."}}, {"method": "HSE06, with r²SCAN's change to the finer mesh in its energy", "charge": -1, "stable_for_fermi_levels_eV": null, "net_spin_μB": 1, "structure": "One O lies 0.91 Å from a 4-fold site of P, with 3 Ga at 1.96 Å and 1 H at 1.97 Å. One H lies between the sites, with 1 Ga at 1.53 Å. Those two atoms are 1.97 Å apart. No atom near it has a moment of 0.1 μB.", "energy_eV": {"HSE06": 177.672}, "of_which_Kumagai_Oba_correction_eV": 0.118}, {"method": "HSE06, with r²SCAN's change to the finer mesh in its energy", "charge": -2, "stable_for_fermi_levels_eV": null, "net_spin_μB": 0, "structure": "One H lies between the sites, with 2 Ga at 1.71 to 1.84 Å. One O lies 0.98 Å from a 4-fold site of P, with 3 Ga at 1.88 to 2.04 Å. Those two atoms are 2.53 Å apart. Of the host's other atoms, these have drawn together: Ga–Ga from 3.85 to 2.61 Å.", "energy_eV": {"HSE06": 179.777}, "of_which_Kumagai_Oba_correction_eV": 0.464}], "search": {"charges_tried": [-4, -3, -2, -1, 0, 1, 2, 3, 4], "r2SCAN_relaxations_in_the_small_cell": 568, "r2SCAN_relaxations_in_the_main_cell": 52, "HSE06_relaxations": 19}, "host_crystal": {"lattice": "relaxed in r²SCAN", "primitive_cell_Å": ["2.7255 -2.7255 0.0000", "-2.7255 0.0000 -2.7255", "2.7255 2.7255 0.0000"], "atoms_Å": ["Ga 0.0000 0.0000 0.0000", "P 1.3628 -1.3628 -1.3627"], "static_permittivity_in_r2SCAN_xx_yy_zz": [11.4, 11.4, 11.4], "supercells": {"small": {"atoms": 64, "nearest_image_Å": 10.9}, "main": {"atoms": 216, "nearest_image_Å": 16.4, "matrix": [[-3, -6, -3], [-3, 0, 3], [-3, 0, -3]], "k_point": [0.23, -0.23, -0.25]}, "large": {"atoms": 512, "nearest_image_Å": 21.8}}}, "run_times": ["search of many r²SCAN relaxations, four at a time, in the small cell, 13 runs (64 to 65 atoms): 777 to 2,371 s each on 16 vCPUs (AMD EPYC).", "r²SCAN relaxation, in the main cell, 53 runs: 4 to 25 s each on one H100.", "HSE06 band edges, in the primitive cell (2 atoms): 6 s on 32 vCPUs (AMD EPYC).", "r²SCAN band edges, in the primitive cell, 2 runs (2 atoms): 5 to 24 s each on 32 vCPUs (AMD EPYC).", "HSE06 relaxation, in the main cell, 20 runs: 10 to 41 s each on one H100.", "r²SCAN single point, in the main cell on 2×2×2 k-points, 25 runs: 7 to 14 s each on one H100.", "HSE06 relaxation, in the main cell, which ended unfinished: 72 s on one H100.", "r²SCAN single point, in the main cell, 10 runs: 4 to 6 s each on one H100.", "r²SCAN relaxation, in the large cell, 4 runs: 11 to 20 s each on one H100."]}